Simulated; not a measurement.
{"formula": "Co4Ni7Rh", "space_group": "P-1", "property": "plasma frequency and Fermi velocity", "method": {"name": "r²SCAN", "program": "The DFT code and BoltzTraP2 26.3.1", "known_error": "In our tests on 28 metals, its plasma frequencies missed the measured ones by 13% in the median and were mostly too high, most of all in the magnets Fe and FeSn, at 1.7 and 2.6 times the measured."}, "notes": ["These are the figures of the magnetic order that is given, and can change much with that order.", "The remaining notes are on the crystal's structure and ground state.", "r²SCAN puts the magnetic metals Cr, Fe and Co too low in energy beside many of their compounds, so one that has been made can seem unstable, most of all where that element is among its competing phases.", "r²SCAN can give a metal moments that are too large, or that the real one lacks, and can choose the wrong order."], "caution": "Some of these results are doubtful; see the notes after them.", "structure": {"cell": {"a": 4.266, "b": 5.043, "c": 6.512, "alpha": 79.05, "beta": 72.68, "gamma": 89.78}, "sites": [["Co", "2i", 0.0037, 0.6681, 0.3391], ["Co", "2i", 0.4994, 0.0841, 0.6632], ["Ni", "1a", 0, 0, 0], ["Ni", "2i", 0.0006, 0.838, 0.6639], ["Ni", "2i", 0.4984, 0.4157, 0.337], ["Ni", "2i", 0.4991, 0.7571, 0.9994], ["Rh", "1c", 0, 0.5, 0]], "relaxed_in": "r²SCAN", "starting_structure": "a calculated one from the Alexandria database"}, "values": {"plasma_frequency_eV": null, "rms_fermi_velocity_1e5_m_per_s": null, "resistivity_times_mean_free_path_1e-16_ohm_m2": null, "spin_polarisation_of_current_percent": null}, "ground_state": {"method": "r²SCAN", "program": "dft", "energy_above_hull_meV_per_atom": 18, "magnetic_order": "ferromagnetic"}, "notes_on_the_results": {"notes": ["The sums over the Fermi surface are at 300 K, without spin–orbit coupling. The plasma frequency is Drude's, unscreened. All electrons are taken to have one mean free path λ, which isn't calculated. Correlations that make electrons heavier are left out. The figures below failed a check, so they are only a guide, and aren't given as values.", "The plasma frequency is 5.73 eV at 5° from the normal to the ac plane, 5.59 at 4° from a and 5.29 at 7° from the normal to the ab plane, with a root mean square of 5.54. The root-mean-square velocity is 3.83 × 10⁵ m/s.", "The resistivity times λ is 7.30 × 10⁻¹⁶ Ω m² at 10° from b, 8.09 at 9° from a and 9.97 at 6° from the normal to the ab plane, with a harmonic mean of 8.31.", "The mean plasma frequency is 4.92 eV for the majority spin and 2.56 eV for the minority spin, which add in squares. In these sums the two spins have 0.15 and 0.73 states per eV and atom, with root-mean-square velocities of 8.25 and 1.94 × 10⁵ m/s. With one relaxation time, the current's spin polarisation is 57%, in favour of the majority spin.", "These figures fail our check of the slopes at some points, where the interpolated ones are about 7% too shallow.", "The remaining notes are on the crystal's structure and ground state.", "The ground state leaves out spin–orbit coupling, which is strong on Rh, and can change or remove the moments, and with them the order and any gap."]}, "run_times": {"this_property": ["r²SCAN single point with band energies, 83 runs (12 atoms, 700 k-points, spin-polarised): from 36 s to 3.2 min (both of those: bands at 320 k-points) on 16 vCPUs, summing to 2.4 h.", "BoltzTraP2, band interpolation and Boltzmann transport, 3 runs (12 atoms): from 28 s (19 bands, 298 irreducible k-points) to 48 s (21 bands, 2,342 irreducible k-points) on 4 vCPUs (AMD EPYC), summing to 1.8 min.", "BoltzTraP2, band interpolation and Boltzmann transport, 2 runs (12 atoms, 21 bands): 2.4 min (6,752 irreducible k-points) and 12 min (14,722 irreducible k-points) on 32 vCPUs (Intel Xeon).", "Together these used 46 vCPU-hours."]}}